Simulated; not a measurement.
{"material": "amorphous SiO₂/largely crystalline HfO₂ with an oxide layer of 50% Nb and 50% Tm", "family": "dipole layers between amorphous silica and largely crystalline hafnia", "design": {"dopant": "Tm", "codopant": "Nb", "share": 50}, "added_cations_1e14_per_cm2": {"Nb": 3.63, "Tm": 3.63}, "method": "Learned potentials made this structure. NEP89 quenched the two films, and PET-MAD relaxed them, and then, with every mass set to 25 u, melted the middle of the stack at 5000 K, held it at 3200 K for 4.5 ps, cooled it to 1400 K in 9 ps and then to 100 K, and relaxed it. r²SCAN in our DFT code at 500 eV (PAW, Γ point, dipole correction) then relaxed it for up to 12 steps, towards 0.12 eV/Å. Atoms tagged 0 stayed where the potentials put them, and those tagged 2 moved as one body. The undoped stacks' and crystalline oxides' values were calculated beforehand in our DFT code, with the same PAW files. A threshold shift is the vacuum step of a blank, which is the same stack with a layer of HfO₂, less this stack's. The learned potential is poor for open 4f shells, so it melted Lu in place of Tm, and only the DFT relaxation tells the two apart. There Tm is trivalent, with its 4f electrons held in the core, so their levels are left out of the gap.", "check_against_measurements": "This method missed its check: for six elements, differences between mean shifts were 0.32 V off, where 0.25 was allowed and predicting no change gives 0.44. That supports a large change's direction, and not its size. The other quantities are unchecked. No measured shift was compared for Nb. No measured shift was compared for Tm.", "limits": "There is no silicon channel, gate metal or fixed charge, and the layer was put at the interface by hand. The potentials have no explicit long-range electrostatics. PET-MAD's energies favour large dipoles more than r²SCAN's do, so it probably exaggerates differences between layers. The slab's free faces can set its gap. The melt's height is fixed by an assumed volume for each oxide, which the added thickness mostly repeats.", "note": "This is one small glass. Its step scatters from glass to glass by 0.6 to 1.2 V, depending on the layer, so only the mean of many is a prediction. A state's shares are as our DFT code divides it among the atoms, and another division would give other shares.", "caution": "Some of these results are doubtful; see the notes after them.", "zero_of_the_shifts": "The blank only adds HfO₂ to HfO₂, which should shift nothing, yet its vacuum step lies 0.26 ± 0.05 V from that of the stack with no layer, for an unknown cause. So the zero of these shifts is unsure by about that much, and those from the blank were mostly more negative than the measured ones. This layer's mean shift is negative from the blank and positive from the stack with no layer, so the calculation doesn't show which way it moves a threshold.", "threshold_shift_of_all_cells_V": {"mean": -0.153, "standard_error": 0.073, "cells": 128, "mean_from_the_stack_with_no_layer": 0.112}, "r2SCAN": {"vacuum_step_hafnia_less_silica_eV": -1.468, "slab_gap_eV": 3.82, "highest_filled_state_shares": {"Si": 0.0, "O": 0.95, "Hf": 0.05, "Nb": 0.0, "Tm": 0.0}, "lowest_empty_state_shares": {"Si": 0.0, "O": 0.33, "Hf": 0.06, "Nb": 0.59, "Tm": 0.01}, "threshold_shift_V": 0.201, "largest_force_left_eV_per_angstrom": 0.493, "dopants": {"Nb": {"effective_coordination_number": 4.47, "oxygen_bond_angstrom": 1.897, "share_of_its_oxygens_on_Si": 0.06, "share_of_its_oxygens_on_Hf": 0.67}, "Tm": {"effective_coordination_number": 5.36, "oxygen_bond_angstrom": 2.237, "share_of_its_oxygens_on_Si": 0.44, "share_of_its_oxygens_on_Hf": 0.39}}, "Si_O_Si_bridges": 43, "oxygens_on_one_Si": 10, "O_O_bonds": 0}, "structure_from_the_learned_potentials": {"cell_angstrom": [10.5, 10.5, 29.0], "elements": "Si O Si O O O O O O Si O O Si O O O Si O O O Si O O O Si O O O O O Si O Si Si Si Si Si Si O O O O O Si Si O O O Si O O Si O Si Si O O Si O Si O O O O Si O O O O O Si O O O O Hf O O O O Hf O O Hf O Hf Hf O O O O O Hf O Hf O Hf O Hf Hf Hf O Hf O Hf O Hf O Hf O O Hf O O Hf O Hf O O O O O O Hf Hf Hf Hf O O O O Hf O O O O O O O O O Hf O O O O O O O Nb O O O Tm O Nb O O O Tm O Nb O O Tm O Tm Nb", "tags": "110101100111101110000000111110101111000111001001001010011001101110010001122221121222121211112112111212122211222112112211121112211222222211112212111111111111111111111111", "positions_angstrom": [[9.083, 3.601, 13.104], [8.411, 0.353, 12.189], [9.562, 9.841, 6.309], [0.423, 5.54, 10.191], [8.583, 8.67, 5.7], [9.073, 4.841, 14.17], [10.441, 0.496, 10.522], [3.155, 3.699, 7.864], [9.185, 4.072, 5.604], [3.787, 5.217, 11.319], [2.386, 10.18, 10.104], [1.056, 9.902, 12.533], [7.79, 8.143, 9.526], [2.905, 9.26, 7.596], [4.022, 8.164, 9.62], [6.2, 3.227, 10.049], [2.639, 8.872, 9.176], [1.441, 1.63, 7.299], [7.373, 2.01, 5.783], [2.531, 6.176, 7.314], [7.741, 3.559, 6.235], [5.068, 5.57, 7.593], [2.299, 7.861, 5.373], [6.284, 1.317, 8.055], [1.424, 0.373, 11.206], [1.273, 3.145, 9.648], [8.04, 9.693, 9.924], [4.832, 4.152, 12.012], [5.153, 9.235, 11.762], [8.574, 0.166, 7.325], [5.025, 7.921, 10.885], [7.752, 3.458, 7.89], [3.862, 7.608, 14.659], [7.104, 2.434, 8.971], [6.147, 3.183, 11.681], [8.821, 0.438, 10.618], [7.122, 0.737, 6.798], [2.515, 6.272, 5.696], [0.587, 4.054, 7.319], [2.15, 1.621, 11.871], [5.568, 1.799, 12.259], [3.66, 5.368, 9.725], [2.121, 0.061, 5.395], [1.067, 1.28, 5.73], [0.245, 7.127, 10.392], [4.037, 5.784, 5.219], [10.129, 0.573, 5.396], [1.334, 7.92, 9.474], [3.575, 5.255, 8.148], [0.416, 9.106, 6.82], [10.273, 3.696, 11.952], [7.108, 8.424, 6.399], [7.591, 3.557, 12.363], [5.492, 5.781, 6.033], [1.964, 9.177, 6.27], [6.537, 7.515, 10.358], [5.42, 8.079, 14.363], [1.657, 3.068, 8.036], [7.347, 8.009, 7.959], [0.94, 4.176, 10.898], [9.212, 7.435, 9.92], [6.373, 9.893, 6.24], [4.372, 6.668, 11.748], [2.318, 4.607, 11.724], [1.205, 8.37, 13.178], [0.985, 2.749, 5.021], [1.237, 5.369, 5.148], [8.267, 1.757, 9.868], [6.233, 7.219, 5.767], [6.572, 4.59, 5.707], [0.334, 4.105, 5.718], [0.536, 7.458, 11.987], [1.899, 9.602, 17.576], [2.261, 8.196, 22.158], [0.498, 3.262, 23.973], [4.01, 7.082, 22.445], [5.755, 5.675, 21.959], [0.489, 1.575, 20.303], [3.979, 1.636, 20.292], [7.514, 0.455, 23.91], [5.644, 0.416, 19.831], [4.006, 3.266, 23.972], [0.504, 0.453, 23.916], [4.004, 1.831, 22.447], [8.219, 3.877, 16.965], [0.51, 7.079, 22.452], [9.591, 5.335, 19.905], [7.502, 3.265, 23.969], [3.12, 4.624, 17.069], [7.261, 7.006, 20.036], [4.589, 9.423, 19.265], [0.434, 6.787, 20.4], [9.252, 4.415, 23.546], [0.006, 0.565, 15.988], [5.674, 5.711, 19.77], [2.248, 0.419, 21.962], [9.269, 0.462, 19.756], [5.136, 0.687, 14.509], [7.398, 3.007, 18.659], [2.252, 4.414, 23.547], [3.665, 8.287, 17.972], [5.754, 2.946, 22.152], [9.086, 5.501, 16.07], [4.002, 5.706, 23.913], [0.5, 1.828, 22.444], [4.016, 8.514, 23.973], [8.006, 8.185, 18.515], [9.709, 9.24, 18.588], [5.755, 4.416, 23.541], [7.509, 8.515, 23.971], [5.76, 8.199, 22.15], [5.092, 5.134, 16.527], [5.212, 3.214, 15.727], [9.253, 5.675, 21.966], [2.232, 5.866, 19.836], [6.048, 1.546, 18.167], [9.263, 9.667, 23.542], [9.263, 8.196, 22.158], [3.434, 4.266, 19.808], [0.787, 4.292, 19.613], [7.466, 9.769, 19.644], [0.514, 8.512, 23.979], [3.478, 8.413, 15.994], [2.253, 2.622, 19.709], [9.36, 2.175, 16.213], [7.505, 1.831, 22.44], [5.763, 9.664, 23.542], [7.745, 4.44, 19.984], [6.625, 8.852, 17.07], [5.757, 0.422, 21.959], [7.501, 5.707, 23.918], [7.51, 7.082, 22.446], [4.006, 0.455, 23.915], [2.251, 2.943, 22.161], [9.258, 0.422, 21.955], [2.246, 5.67, 21.963], [5.815, 4.314, 18.29], [7.51, 1.329, 15.873], [4.02, 6.835, 20.317], [9.063, 1.757, 18.231], [0.504, 5.704, 23.923], [2.261, 9.664, 23.547], [7.547, 1.69, 20.323], [9.252, 2.949, 22.153], [0.176, 3.778, 16.283], [2.722, 7.922, 13.527], [0.336, 8.618, 14.52], [7.839, 9.339, 14.303], [2.416, 1.062, 14.825], [2.243, 0.703, 16.613], [5.028, 6.686, 17.938], [4.087, 0.527, 16.934], [6.9, 6.086, 15.771], [9.757, 10.48, 13.96], [1.977, 2.131, 17.802], [1.804, 4.682, 15.796], [2.367, 3.797, 14.34], [9.256, 6.32, 18.197], [3.901, 6.031, 15.056], [6.343, 10.39, 12.917], [2.069, 7.111, 18.241], [7.046, 8.073, 15.458], [0.627, 6.236, 15.84], [8.826, 7.67, 16.24], [0.456, 8.158, 16.914], [9.379, 2.264, 14.048], [3.476, 2.19, 13.348], [5.648, 1.458, 16.118]]}, "structure_after_r2SCAN": {"cell_angstrom": [10.5, 10.5, 29.0], "elements": "Si O Si O O O O O O Si O O Si O O O Si O O O Si O O O Si O O O O O Si O Si Si Si Si Si Si O O O O O Si Si O O O Si O O Si O Si Si O O Si O Si O O O O Si O O O O O Si O O O O Hf O O O O Hf O O Hf O Hf Hf O O O O O Hf O Hf O Hf O Hf Hf Hf O Hf O Hf O Hf O Hf O O Hf O O Hf O Hf O O O O O O Hf Hf Hf Hf O O O O Hf O O O O O O O O O Hf O O O O O O O Nb O O O Tm O Nb O O O Tm O Nb O O Tm O Tm Nb", "tags": "110101100111101110000000111110101111000111001001001010011001101110010001122221121222121211112112111212122211222112112211121112211222222211112212111111111111111111111111", "positions_angstrom": [[8.974, 3.647, 12.916], [8.376, 0.409, 12.088], [9.562, 9.841, 6.309], [0.499, 5.536, 10.099], [8.583, 8.67, 5.7], [8.873, 4.895, 13.946], [10.381, 0.497, 10.31], [3.155, 3.699, 7.864], [9.185, 4.072, 5.604], [3.762, 5.285, 11.309], [2.411, 10.218, 10.027], [0.937, 9.868, 12.29], [7.796, 8.114, 9.509], [2.905, 9.26, 7.596], [4.05, 8.159, 9.558], [6.07, 3.249, 9.946], [2.664, 8.873, 9.159], [1.441, 1.63, 7.299], [7.373, 2.01, 5.783], [2.531, 6.176, 7.314], [7.741, 3.559, 6.235], [5.068, 5.57, 7.593], [2.299, 7.861, 5.373], [6.284, 1.317, 8.055], [1.34, 0.384, 11.025], [1.275, 3.132, 9.63], [8.024, 9.668, 9.871], [4.823, 4.245, 11.968], [5.246, 9.318, 11.582], [8.574, 0.166, 7.325], [5.064, 7.948, 10.816], [7.752, 3.458, 7.89], [3.81, 7.704, 14.404], [7.05, 2.459, 8.946], [6.05, 3.22, 11.576], [8.766, 0.445, 10.522], [7.122, 0.737, 6.798], [2.515, 6.272, 5.696], [0.587, 4.054, 7.319], [1.962, 1.664, 11.731], [5.47, 1.866, 12.185], [3.595, 5.406, 9.721], [2.121, 0.061, 5.395], [1.067, 1.28, 5.73], [0.247, 7.106, 10.324], [4.037, 5.784, 5.219], [10.129, 0.573, 5.396], [1.354, 7.943, 9.476], [3.575, 5.255, 8.148], [0.416, 9.106, 6.82], [10.227, 3.726, 11.848], [7.108, 8.424, 6.399], [7.526, 3.59, 12.148], [5.492, 5.781, 6.033], [1.964, 9.177, 6.27], [6.56, 7.452, 10.338], [5.299, 8.364, 14.131], [1.657, 3.068, 8.036], [7.347, 8.009, 7.959], [0.945, 4.178, 10.855], [9.223, 7.401, 9.846], [6.373, 9.893, 6.24], [4.358, 6.741, 11.71], [2.319, 4.581, 11.743], [1.139, 8.394, 13.016], [0.985, 2.749, 5.021], [1.237, 5.369, 5.148], [8.2, 1.786, 9.84], [6.233, 7.219, 5.767], [6.572, 4.59, 5.707], [0.334, 4.105, 5.718], [0.466, 7.386, 11.931], [1.56, 9.667, 17.216], [1.675, 8.252, 21.834], [-0.088, 3.318, 23.649], [3.424, 7.138, 22.121], [5.17, 5.732, 21.635], [-0.068, 1.633, 19.961], [3.414, 1.669, 19.94], [6.928, 0.511, 23.586], [5.116, 0.497, 19.512], [3.42, 3.322, 23.647], [-0.081, 0.509, 23.592], [3.418, 1.887, 22.122], [7.474, 3.824, 16.554], [-0.076, 7.135, 22.127], [9.028, 5.362, 19.62], [6.916, 3.321, 23.645], [2.821, 4.95, 16.828], [6.778, 7.034, 19.866], [4.135, 9.489, 18.9], [-0.147, 6.827, 20.074], [8.666, 4.471, 23.222], [-0.452, 0.614, 15.877], [5.194, 5.722, 19.46], [1.662, 0.475, 21.637], [8.722, 0.495, 19.458], [4.553, 0.713, 14.228], [6.83, 3.054, 18.35], [1.666, 4.47, 23.222], [3.29, 8.173, 17.766], [5.168, 3.003, 21.827], [8.657, 5.457, 15.844], [3.417, 5.762, 23.588], [-0.086, 1.885, 22.12], [3.43, 8.57, 23.649], [7.529, 8.229, 18.359], [9.225, 9.274, 18.37], [5.169, 4.472, 23.216], [6.924, 8.571, 23.647], [5.175, 8.255, 21.826], [4.812, 5.18, 16.171], [4.68, 3.27, 15.309], [8.667, 5.731, 21.641], [1.665, 5.9, 19.54], [5.576, 1.531, 17.798], [8.677, 9.723, 23.218], [8.678, 8.253, 21.834], [2.84, 4.287, 19.541], [0.222, 4.335, 19.26], [6.941, 9.808, 19.43], [-0.071, 8.568, 23.654], [3.329, 8.316, 15.814], [1.703, 2.666, 19.357], [8.754, 2.158, 15.944], [6.919, 1.887, 22.116], [5.177, 9.72, 23.217], [7.178, 4.477, 19.687], [6.47, 8.924, 16.77], [5.172, 0.478, 21.635], [6.915, 5.763, 23.594], [6.924, 7.138, 22.121], [3.421, 0.511, 23.59], [1.665, 2.999, 21.837], [8.673, 0.478, 21.631], [1.66, 5.727, 21.639], [5.218, 4.272, 18.05], [6.972, 1.302, 15.372], [3.477, 6.887, 19.928], [8.46, 1.759, 17.933], [-0.082, 5.76, 23.599], [1.676, 9.72, 23.222], [6.954, 1.746, 20.015], [8.666, 3.005, 21.829], [-0.551, 3.786, 16.32], [2.688, 8.078, 13.285], [0.317, 8.673, 14.379], [7.834, 9.392, 14.112], [1.788, 0.944, 14.457], [1.674, 0.794, 16.284], [4.835, 6.75, 17.677], [3.525, 0.769, 16.595], [6.628, 6.157, 15.486], [9.801, 10.599, 13.741], [1.528, 2.448, 17.335], [1.284, 4.448, 15.916], [1.89, 3.707, 14.411], [8.608, 6.302, 17.932], [3.991, 6.119, 14.604], [6.228, 10.489, 12.917], [1.567, 7.174, 17.982], [6.946, 8.133, 15.174], [0.339, 6.079, 15.727], [8.674, 7.58, 15.825], [0.131, 8.152, 16.602], [9.211, 2.318, 13.875], [3.19, 2.288, 13.256], [5.126, 1.53, 15.789]]}, "notes_on_the_results": {"known_limit": "Where our DFT code holds a lanthanide's 4f shell in the core, it uses pslibrary's PAW files with an added f projector. That projector was set by agreement with VASP, so a repeat in VASP isn't wholly independent. "}, "run_times": ["melt and quench of 2 cells with the learned potential PET-MAD, 64 runs (168 atoms): 2,195 to 6,364 s each on 4 vCPUs (AMD EPYC, Intel Xeon).", "r²SCAN relaxation in our DFT code, 128 runs (168 atoms): 156 to 834 s each on 16 vCPUs (AMD EPYC, Intel Xeon).", "HSE06 single point in our DFT code, 4 runs (168 atoms): 662 to 961 s each on 16 vCPUs (AMD EPYC)."]}